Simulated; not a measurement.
{"formula": "CuBr", "space_group": "F-43m", "property": "dielectric response", "method": {"name": "r²SCAN perturbation theory, at 0 K", "program": "dft", "known_error": "In our tests against measurements, in r²SCAN, electronic permittivities over 5, in transition metals' compounds, were typically 16% too high (12 crystals), and static ones under 20 in those compounds were 13% off (10, mostly measured at room temperature)."}, "notes": ["In our tests on crystals that have gaps under 1.5 eV and no Pb or Bi, the electronic permittivity was up to 40% off.", "Our six compounds of Cu had electronic permittivities 15 to 38% too high.", "The indices and the reflectance, at normal incidence, hold well below the gap and above the vibrations, and the polarisability is by Clausius and Mossotti's relation.", "The listed frequencies are harmonic, at Γ and transverse, with each degenerate set given once. Stability away from Γ wasn't calculated.", "The static permittivity is for a cell that keeps its shape, so it leaves out any part from a piezoelectric strain.", "The remaining notes are on the crystal's structure and ground state.", "Another structure of this formula, one from Alexandria in space group I4/m, lies 42 meV per atom below the crystal.", "A real form can lie above another if it is made at high pressure or temperature. DFT can also misrank two forms, as r²SCAN puts rutile above anatase, and hcp Co above bcc.", "r²SCAN binds monovalent Cu in halides too weakly against divalent Cu and the metal, by 0.3 to 0.5 eV for each Cu atom in our tests against measurement. So it makes the real CuCl, CuBr and CuI unstable, and halides with less Cu too stable.", "r²SCAN puts Cu's and Ag's filled d levels too high, so such a compound's gap is typically 1 to 2 eV too narrow, and can close."], "caution": "Some of these results are doubtful; see the notes after them.", "values": {"static_permittivity": 7.27, "electronic_permittivity": 5.08, "ionic_permittivity": 2.19, "refractive_index": 2.25, "principal_refractive_indices": [2.254, 2.254, 2.254], "birefringence": 0.0, "reflectance_below_the_gap": 0.149, "electronic_polarisability_Å3_per_formula_unit": 6.22, "static_permittivity_tensor": [[7.27, 0, 0], [0, 7.27, 0], [0, 0, 7.27]], "electronic_permittivity_tensor": [[5.08, 0, 0], [0, 5.08, 0], [0, 0, 5.08]], "born_charges_e": [{"site": "Cu", "mean": 1.11}, {"site": "Br", "mean": -1.11}], "infrared_active_frequencies_cm-1": [132], "permittivity_that_each_adds": [2.19], "other_optical_frequencies_cm-1": [], "highest_polar_longitudinal_frequency_cm-1": 158}, "measured": ["The measured highest Raman-active phonon that isn't an LO mode is 138 cm⁻¹, at 80 K, by Raman scattering, on a single crystal (Vardeny and Brafman, Physical Review B, 1980).", "The measured static permittivity is 6.2, at 80 K, from the polariton dispersion, on a single crystal (Vardeny and Brafman, Physical Review B, 1980).", "The measured electronic permittivity is 4.06 (quoted by Vardeny and Brafman, Physical Review B, 1980).", "The measured refractive index is 2.116, for light of 589 nm, at room temperature (quoted by Wikipedia).", "A measured frequency includes anharmonicity, which a harmonic one leaves out, and a mode that the measurement doesn't see can lie higher.", "A static permittivity can change greatly with temperature where a phonon is soft.", "An index that is measured with visible or near-infrared light lies above its long-wavelength limit, and the more so the nearer the light is to the gap.", "Measured: electronic permittivity 4.06.", "Measured: electronic permittivity 4.06 (γ, 298 K).", "Measured: electronic permittivity 4.08 (zincblende).", "Measured: highest zone-centre phonon 135 cm⁻¹ (77 K, inelastic neutron scattering).", "Measured: refractive index 2.116 (cubic, at 589 nm).", "Measured: refractive index 2.16 (at 535 nm).", "Measured: static permittivity 8 (ZnS type).", "Measured: zone-centre LO phonon 170 cm⁻¹ (zincblende, 40 K).", "Measured: zone-centre LO phonon 165 cm⁻¹ (zincblende).", "Measured: zone-centre LO phonon 164 cm⁻¹ (from phonon structure interval of free-exciton excitation spectrum, low temperature, luminescence excitation spectrum)."], "structure": {"cell": {"a": 5.655}, "sites": [["Cu", "4a", 0, 0, 0], ["Br", "4c", 0.25, 0.25, 0.25]], "relaxed_in": "r²SCAN", "starting_structure": "a measured one from the Crystallography Open Database"}, "ground_state": {"method": "r²SCAN", "program": "dft", "energy_above_hull_meV_per_atom": 48, "magnetic_order": "none"}, "notes_on_the_results": {"notes": ["The k-mesh may be coarse for the vibrations. It wasn't refined further, since a small error in their forces would change the static permittivity by under 4%.", "The least direct gap is only 0.90 eV in r²SCAN, whose gaps are usually too narrow, so the electronic permittivity and the figures that grow with it may be too large. In our tests r²SCAN's ε∞ was 7% above measurement in GaAs, but 29% in Cu₂O, whose band edge has d states.", "The ions' part of the static permittivity comes from the vibration at 132 cm⁻¹, whose kinetic energy is 56% Cu and 44% Br."]}, "run_times": {"this_property": ["r²SCAN DFPT Γ-point phonons, permittivity and Born charges with their ground state (2 atoms, 8×8×8 k-mesh, 11×11×11 k-mesh for the density and further k-points of its own for the field's response): 11 s on 4 vCPUs (AMD EPYC 9R45)."]}}